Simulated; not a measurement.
{"formula": "Sm3Au3Bi4", "space_group": "I-43d", "property": "Mössbauer parameters", "of": {"nucleus": "197Au"}, "method": {"name": "r²SCAN+rVV10", "program": "our DFT code", "known_error": "Those of linear gold(I) were 11 to 38% too small, and those of square-planar gold(III) up to 1.9 mm/s off, most of all where the measured one is near zero."}, "notes": ["Spin–orbit coupling is left out, which can move the gradients at and beside Au and Bi. In our tests it moved some heavy elements' by next to nothing, and Bi's in Bi₂Se₃ by over half.", "The line was fitted to shifts from −1.47 to +2.45 mm/s, so one outside that range may be further off.", "The remaining notes are on the crystal's structure and ground state.", "Sm is calculated as trivalent, with its 4f electrons held in the core, so their moment and levels are left out. Its PAW file is pslibrary's, regenerated with an added f projector that was set by agreement with VASP.", "Sm's empty 4f level may really lie below the conduction band, and narrow the gap.", "The ground state leaves out spin–orbit coupling, which may narrow or close its gap.", "Without spin–orbit coupling, the gap in r²SCAN+rVV10 of a compound of Pb, Bi or Po can be far wider than the real one, as it is in PbTe and Bi₂Te₃."], "caution": "The crystal's structure or ground state is in some doubt; see the notes after the results.", "values": {"sites": {"Au": {"isomer_shift_mm_per_s": null, "quadrupole_splitting_mm_per_s": -0.03, "Vzz_1e21_V_per_m2": -0.33, "asymmetry": 0, "Vzz_axis": "along ⟨100⟩"}}}, "structure": {"cell": {"a": 10.136}, "sites": [["Sm", "12a", 0.375, 0, 0.25], ["Au", "12b", 0.875, 0, 0.25], ["Bi", "16c", 0.0896, 0.0896, 0.0896]], "relaxed_in": "r²SCAN+rVV10", "starting_structure": "a calculated one from the Materials Project"}, "ground_state": {"method": "r²SCAN+rVV10", "program": "our DFT code", "energy_above_hull_meV_per_atom": 0, "magnetic_order_without_4f_moments": "none"}, "notes_on_the_results": {"notes": ["The parameters are for atoms at rest. Velocities are for the γ ray of 77.3 keV. The splitting has the sign of eQVzz, for the ground level's tabulated quadrupole moment Q of +547 mb (Stone, IAEA, INDC(NDS)-0833, 2021).", "At Au the isomer shift comes out as +3.68 mm/s.", "By Löwdin's projections in our DFT code, Au's d orbitals hold 9.61 electrons, and dxy + dx²−y² − (dxz + dyz)/2 − dz² is +0.02, with z along the axis of Vzz. These counts move charge from anions to cations, so they compare only between sites with like neighbours, and to about 0.03 electron. A positive imbalance makes Vzz more positive, but uneven p orbitals, which aren't counted, often outweigh it.", "The isomer shift is against a source in Pt, from the density at the nucleus by a straight line that is fitted to the measured shifts of 12 sites. It misses those by nearly a fifth of their range, so the shift isn't given as a value. Any hyperfine field from the 4f moments of Sm is left out.", "The remaining notes are on the crystal's structure and ground state.", "A further run in VASP shows that spin–orbit coupling may open, close or invert a gap in the ground state."]}, "run_times": {"this_property": ["Our DFT code, r²SCAN+rVV10 single point with electric field gradients (20 atoms, 5×5×5 k-mesh): 73 s on 4 vCPUs (Intel Xeon).", "Our DFT code, r²SCAN+rVV10 single point (20 atoms, 5×5×5 k-mesh): 73 s on 4 vCPUs (AMD EPYC).", "Together these used 9.7 vCPU-minutes."]}}